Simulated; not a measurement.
{"material": "amorphous W₆₂B₃₈", "nominal_atomic_percent": {"B": 38.0, "W": 62.0}, "how_its_cells_were_made": "The learned potential PET-MAD-S 1.6 cooled 6 melts of about 100 atoms (starting temperature 4500 K) at 120 K/ps, with its pressure corrected to DFT's, to 45% of their starting temperature, and then to 300 K in a few ps. VASP, in r²SCAN at one k-point, without spin, then relaxed each glass's atoms and volume at 0 K. So fast a quench leaves more disorder than a real glass has, and the composition may really crystallise or unmix.", "cell": "Number 5 of 6. One cell's values scatter about the glass's.", "atoms_in_the_cell": {"B": 38, "W": 62}, "structure": {"method": "A learned potential's quench, relaxed in r²SCAN by VASP.", "cubic_cell_side_angstrom": 10.735, "positions_angstrom": {"B": [[6.7, 8.96, 5.81], [10.57, 3.47, 4.69], [8.14, 2.06, 3.18], [0.68, 4.46, 9.04], [1.1, 0.38, 2.62], [2.12, 9.77, 9.27], [1.24, 8.05, 6.61], [3.95, 2.99, 4.57], [0.64, 1.69, 1.49], [3.38, 7.14, 3.08], [5.08, 0.28, 0.95], [2.43, 7.52, 1.7], [6.24, 2.99, 6.03], [0.67, 7.87, 1.45], [9.1, 5.98, 7.65], [5.4, 0.94, 8.5], [2.92, 6.26, 8.57], [3.31, 3.25, 1.02], [5.88, 8.22, 2.76], [9.68, 7.52, 3.95], [7.41, 5.85, 1.11], [2.0, 5.36, 9.86], [5.55, 7.57, 5.68], [4.56, 0.28, 2.63], [2.05, 0.72, 6.21], [8.9, 2.57, 7.57], [9.47, 9.01, 4.72], [0.97, 4.79, 4.56], [8.99, 0.25, 8.46], [5.09, 7.15, 4.0], [8.81, 4.8, 0.78], [8.77, 0.64, 2.33], [3.39, 10.17, 6.06], [0.68, 2.76, 8.38], [6.08, 5.54, 8.87], [3.92, 3.95, 6.2], [9.19, 7.78, 8.26], [3.92, 6.86, 0.65]], "W": [[6.75, 4.12, 10.59], [2.91, 0.99, 1.31], [8.65, 10.56, 0.3], [7.43, 7.74, 4.19], [6.76, 10.24, 2.38], [4.18, 10.15, 9.76], [0.8, 9.77, 5.28], [8.17, 6.34, 9.75], [1.05, 10.1, 0.45], [10.1, 9.42, 2.66], [1.89, 2.95, 5.73], [8.23, 0.09, 4.53], [4.39, 8.9, 1.37], [2.14, 7.67, 10.31], [5.99, 1.82, 4.16], [5.29, 3.32, 8.12], [10.47, 4.27, 6.84], [3.27, 7.96, 5.25], [0.52, 6.54, 8.44], [4.63, 5.95, 7.14], [9.23, 6.72, 2.0], [7.16, 7.13, 7.19], [10.35, 1.52, 3.68], [1.44, 3.19, 10.7], [2.12, 3.04, 3.0], [7.2, 8.09, 0.93], [6.73, 1.84, 1.33], [7.52, 4.39, 7.41], [9.28, 2.56, 1.09], [6.26, 5.14, 4.86], [1.04, 6.84, 3.53], [4.62, 2.1, 10.35], [5.32, 9.62, 7.36], [10.56, 1.21, 9.8], [2.33, 9.29, 2.97], [0.14, 5.69, 0.27], [5.26, 7.54, 9.64], [7.55, 1.82, 9.42], [4.85, 3.5, 2.45], [2.95, 8.39, 7.83], [10.47, 1.12, 6.76], [8.65, 9.5, 6.73], [1.96, 5.9, 6.29], [2.57, 5.31, 1.62], [4.18, 4.92, 10.2], [9.4, 3.9, 9.4], [5.07, 9.67, 4.43], [2.29, 1.13, 8.43], [9.08, 5.37, 4.61], [4.3, 1.54, 6.42], [10.05, 7.3, 6.1], [2.99, 0.82, 4.13], [9.91, 8.28, 10.52], [10.61, 4.32, 2.53], [2.63, 3.91, 8.15], [8.42, 2.85, 5.28], [7.62, 4.23, 2.71], [3.55, 5.22, 4.28], [7.51, 9.25, 9.11], [7.19, 1.08, 6.97], [0.23, 9.4, 8.27], [5.45, 6.11, 2.03]]}}, "density": {"method": "The volume that VASP's r²SCAN gave after the learned potential's quench.", "known_error": "Against 31 measured amorphous metals it was 3% high on average, and its root-mean-square error in a change was 9%.", "g_per_cm3": 15.8}, "resistivity": {"method": "Calculated by the Kubo–Greenwood formula, in r²SCAN without spin, by our plane-wave PAW DFT code, at 500 eV on a shifted 3×3×3 mesh. The formula's delta function is broadened to a half-width of 0.1 eV at 1/e of its height. The conductivity is averaged over the axes. The structure is VASP's relaxed one, with no thermal motion, so the temperature enters only by the Fermi function. Spin–orbit coupling, localisation beyond the cell, and a real sample's impurities, voids and surfaces are left out.", "known_error": "It narrowly missed our bar on 93 measured amorphous metals with under 40% of Mn, Fe and Co. It was about 10% low on average, and the root-mean-square error of the logarithm was 26% (32% among films), against 53% for one constant. By a split made afterwards, the 71 that are based on transition metals give 21% against 28%, with 83% of clearly different pairs in the right order, where our bar is 85%. All ten that measure over 300 µΩ cm came out at 0.4 to 0.7 of that. Only one of the 93 held nitrogen, and none was a boride or phosphide of an early transition metal.", "cautions": ["Some of these results are doubtful; see the notes after them."], "at_300_k_microohm_cm": 175.0, "at_other_broadenings_microohm_cm": {"0.05 eV": 195.0, "0.2 eV": 160.0, "0.4 eV": 156.0}, "notes_on_the_results": {"cautions": ["In this cell, the program found no broadening at which the conductivity is level at 300 K.", "Among the checked alloys that were calculated at 100 to 200 µΩ cm, one constant did as well as this method (22%), so a small difference from another such alloy may not be real."]}}, "density_of_states": {"method": "Our sums over the same levels, in r²SCAN without spin, by our plane-wave PAW DFT code, each broadened by exp(−x²/s²) with s = 0.15 eV, and counting both spins.", "known_error": "It wasn't checked against measurements. A measured Sommerfeld coefficient is larger than the bare one, by the electrons' coupling to vibrations and spins.", "at_the_fermi_level_per_ev_and_atom": 0.4}, "run_times": ["r²SCAN ground state and Kubo–Greenwood sums in our DFT code (100 atoms): 137 s on 16 vCPUs (AMD EPYC)."]}